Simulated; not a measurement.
{"formula": "SrPdAgSn2", "space_group": "I-4m2", "property": "plasma frequency and Fermi velocity", "method": {"name": "r²SCAN", "program": "The DFT code and BoltzTraP2 26.3.1", "known_error": "In our tests on 28 metals, its plasma frequencies missed the measured ones by 13% in the median and were mostly too high, most of all in the magnets Fe and FeSn, at 1.7 and 2.6 times the measured."}, "notes": ["BoltzTraP2 interpolated the bands from 153 irreducible k-points. The sums over the Fermi surface are at 300 K, without spin–orbit coupling. The plasma frequency is Drude's, unscreened. All electrons are taken to have one mean free path λ, which isn't calculated. Correlations that make electrons heavier are left out."], "values": {"plasma_frequency_eV": 5.32, "rms_fermi_velocity_1e5_m_per_s": 7.67, "resistivity_times_mean_free_path_1e-16_ohm_m2": 14.3, "lowest_plasma_frequency_eV": 5.0, "highest_plasma_frequency_eV": 5.91, "resistivity_times_mean_free_path_along_best_axis_1e-16_ohm_m2": 12.9, "resistivity_times_mean_free_path_along_worst_axis_1e-16_ohm_m2": 15.1}, "structure": {"cell": {"a": 4.732, "c": 11.027}, "sites": [["Sr", "2a", 0, 0, 0], ["Pd", "2c", 0, 0.5, 0.25], ["Ag", "2d", 0, 0.5, 0.75], ["Sn", "4e", 0, 0, 0.3697]], "relaxed_in": "r²SCAN", "starting_structure": "a calculated one from the Alexandria database"}, "ground_state": {"method": "r²SCAN", "program": "dft", "energy_above_hull_meV_per_atom": 44, "magnetic_order": "none"}, "notes_on_the_results": {"notes": ["The plasma frequency is 5.00 eV in the ab plane and 5.91 along c, with a root mean square of 5.32. On their own k-mesh, these sums have 0.45 states per eV and atom at the Fermi level.", "The resistivity times λ is 15.1 × 10⁻¹⁶ Ω m² in the ab plane and 12.9 along c, with a harmonic mean of 14.3."]}, "run_times": {"this_property": ["r²SCAN single point with band energies, 3 runs (5 atoms, 400 k-points): from 14 s (bands at 66 k-points) to 37 s (bands at 320 k-points) on 4 vCPUs (AMD EPYC), summing to 73 s.", "BoltzTraP2, band interpolation and Boltzmann transport, 2 runs (5 atoms, 4 bands): 8 s (66 irreducible k-points) and 8 s (153 irreducible k-points) on 4 vCPUs (AMD EPYC).", "Together these used 5.9 vCPU-minutes."]}}